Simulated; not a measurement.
{"formula": "La2ZnO4", "space_group": "Pnma", "property": "Seebeck coefficient against doping and temperature", "of": {"carriers": "electrons"}, "method": {"name": "Boltzmann equation at a constant relaxation time, on r²SCAN's bands with spin–orbit coupling", "program": "The DFT code and BoltzTraP2 26.3.1", "known_error": "In our only tests with gaps over 1 eV in r²SCAN, on three oxides and TiCoSb, whose gaps reach 2.2 eV, it fell short of all 14 measured coefficients, typically by a third. Our checks add no k-points between the lines that a note describes, so a value can occasionally be off by several times what they show, above all where many bands cross near an edge, as in a supercell."}, "notes": ["Each mass is that of one parabolic band with as many electrons and the same conductivity or Seebeck coefficient.", "The values without an axis are for grains of all orientations side by side.", "While one sign of carrier conducts, the coefficient depends on how the relaxation time changes with energy, and not on its length. The second set of values has scattering in proportion to the density of states, which in doped crystals missed measurements by more, nearly always falling short, and sometimes had the wrong sign.", "The highest power factor is sought among the dopings of 10¹⁷ to 10²¹ per cm³ that give the coefficient the carriers' own sign, and leave the Fermi level within 0.5 eV of the gap.", "Doping only moves the Fermi level in the static crystal's bands, which is crude at 10²¹ per cm³. Phonon drag and polarons are left out, and whether the crystal can be so doped or so heated isn't calculated.", "The remaining notes are on the crystal's structure and ground state.", "The gap in r²SCAN is typically 20 to 30% too narrow, by our tests."], "values": {"net_doping_per_cm3": [1e+18, 1e+19, 1e+20, 1e+21], "seebeck_coefficient_microvolt_per_K": {"300 K": [-430, -237, -81, -16], "600 K": [-520, -324, -145, -30], "900 K": [-574, -377, -190, -44]}, "seebeck_coefficient_with_scattering_by_density_of_states_microvolt_per_K": {"300 K": [-385, -194, -47, null], "600 K": [-468, -272, -97, 13], "900 K": [-518, -321, -136, 8]}, "seebeck_coefficient_by_axis_microvolt_per_K": {"a": {"300 K": [-429, -236, -83, null], "600 K": [-521, -325, -147, null], "900 K": [-576, -379, -191, null]}, "b": {"300 K": [-428, -235, -80, -14], "600 K": [-518, -322, -144, -30], "900 K": [-572, -375, -188, -45]}, "c": {"300 K": [-433, -239, -79, -14], "600 K": [-521, -324, -145, -26], "900 K": [-574, -377, -189, -41]}}, "conductivity_over_relaxation_time_1e18_per_ohm_m_s": {"300 K": [0.045, 0.45, 4.2, null], "600 K": [0.042, 0.42, 3.9, null], "900 K": [0.039, 0.39, 3.7, 23]}, "conductivity_over_relaxation_time_by_axis_1e18_per_ohm_m_s": {"a": {"300 K": [0.043, 0.43, 4.0, null], "600 K": [0.04, 0.4, 3.8, null], "900 K": [0.037, 0.37, 3.6, null]}, "b": {"300 K": [0.048, 0.48, 4.4, 28], "600 K": [0.044, 0.44, 4.1, 26], "900 K": [0.041, 0.4, 3.8, 24]}, "c": {"300 K": [0.044, 0.44, 4.1, 24], "600 K": [0.041, 0.41, 3.9, 24], "900 K": [0.038, 0.38, 3.6, 22]}}, "fermi_level_above_the_conduction_band_bottom_eV": {"300 K": [-0.06, 0.0, 0.12, 0.47], "600 K": [-0.19, -0.06, 0.1, 0.46], "900 K": [-0.33, -0.15, 0.06, 0.43]}, "conductivity_mass_in_electron_masses": {"300 K": [0.63, 0.63, 0.68, null], "600 K": [0.67, 0.67, 0.71, null], "900 K": [0.73, 0.73, 0.77, 1.2]}, "seebeck_mass_in_electron_masses": {"300 K": [0.61, 0.61, 0.6, 0.55], "600 K": [0.61, 0.61, 0.63, 0.5], "900 K": [0.62, 0.62, 0.63, 0.49]}, "highest_power_factor_over_relaxation_time_1e10_W_per_m_K2_s": {"300 K": null, "600 K": null, "900 K": 14}, "doping_at_that_power_factor_per_cm3": {"300 K": null, "600 K": null, "900 K": 2e+20}, "seebeck_coefficient_at_that_power_factor_microvolt_per_K": {"300 K": null, "600 K": null, "900 K": -151}, "gap_of_these_bands_eV": 3.29}, "structure": {"cell": {"a": 11.389, "b": 3.835, "c": 11.044}, "sites": [["La", "4c", 0.0972, 0.25, 0.1935], ["La", "4c", 0.113, 0.25, 0.5931], ["Zn", "4c", 0.1896, 0.25, 0.8838], ["O", "4c", 0.0177, 0.25, 0.3932], ["O", "4c", 0.0339, 0.25, 0.8268], ["O", "4c", 0.2535, 0.25, 0.0368], ["O", "4c", 0.2799, 0.25, 0.7403]], "relaxed_in": "r²SCAN", "starting_structure": "a calculated one from the Materials Project"}, "ground_state": {"method": "r²SCAN", "program": "dft", "energy_above_hull_meV_per_atom": 37, "magnetic_order": "none"}, "notes_on_the_results": {"notes": ["The bands have a gap of 3.29 eV, against a gap of 3.29 eV without spin–orbit coupling. r²SCAN puts empty f bands too low and filled ones too high, so these results would be unreliable if the narrow f bands of La lay near a band edge, which this calculation doesn't tell.", "Within 0.3 eV of their bottom, the conduction bands have minima at Γ (one valley).", "The sums count the calculated bands' states within 1.2 eV of the band edges, with BoltzTraP2's limit on the Fermi function's argument (fd._FD_XMAX) set to 60. For the second set, our script finds the mean squared velocity at each energy in bins of 0.005 meV, on up to eight randomly shifted k-meshes.", "BoltzTraP2 interpolated the bands from 257 k-points that symmetry leaves distinct, and misses further points near the edges by about 1 meV. The crystal's lattice planes lie up to 11.4 Å apart, so each k-point near a band edge was put on a line of 12 across the zone, at right angles to those planes. As a check, the sums were repeated with lines of half as many, and with a Fourier series that is smoother from one line to the next, each time with other random shifts. That changes the given tables of Seebeck coefficients and conductivities by 5% or less, with a coefficient's size taken as at least 86 μV/K and at most 500. Any that it changes by over 5%, or doesn't give, is null, as is an axis's coefficient wherever its conductivity is. So is any mass or power factor that rests on one, or itself changes by over 10%, or whose best doping isn't settled."]}, "run_times": {"this_property": ["r²SCAN+SOC single point with band energies, 3 runs (28 atoms, 20 k-points): from 36 s (bands at 12 k-points) to 2.0 min (bands at 91 k-points) on 16 vCPUs (AMD EPYC), summing to 3.4 min.", "r²SCAN+SOC single point with band energies (28 atoms, 20 k-points, bands at 172 k-points): 8.3 min on 16 vCPUs (Intel Xeon).", "BoltzTraP2, band interpolation and Boltzmann transport, 3 runs (28 atoms, 27 bands): from 13 s to 14 s (both of those: 257 irreducible k-points) on 4 vCPUs (AMD EPYC), summing to 41 s.", "BoltzTraP2, band interpolation and search for valleys (28 atoms, 27 bands, 91 irreducible k-points): 2 s on 4 vCPUs (AMD EPYC).", "Together these used 3.2 vCPU-hours."]}}